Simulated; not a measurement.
{"formula": "BaGaSbS4", "space_group": "P2_1/m", "property": "large polarons", "method": {"name": "r²SCAN+rVV10, by Fröhlich's model and Feynman's solution of it, from the band masses, the Born charges and the vibrations at Γ, with the response to a field in r²SCAN", "program": "dft", "known_error": "In our tests on six simple semiconductors and halides, the electrons' coupling lay within 20% of the value that follows from measurements in five (listed by Devreese, arXiv:cond-mat/0004497) and was half of it in CuCl (whose measured phonon we took from memory), and holes, edges of d or f bands and compounds of Pb, Bi or Po weren't tested."}, "notes": ["Spin–orbit coupling is left out. Where an edge is made of the levels of Sb, other than s levels, it can change that carrier's mass severalfold, and the other values change with the mass.", "Masses are in electron masses, at the polar phonons' energy from each band edge, and α is the Fröhlich coupling. The model leaves out short-range forces, which can trap a carrier whatever its α.", "Here k is in the reciprocal vectors of the cell that is given.", "The remaining notes are on the crystal's structure and ground state.", "The gap in r²SCAN+rVV10 is typically 20 to 30% too narrow, by our tests."], "structure": {"cell": {"a": 7.023, "b": 6.743, "c": 8.337, "beta": 107.85}, "sites": [["Ba", "2e", 0.2403, 0.25, 0.4664], ["Ga", "2e", 0.7606, 0.25, 0.816], ["Sb", "2e", 0.275, 0.25, 0.0073], ["S", "2e", 0.884, 0.25, 0.603], ["S", "2e", 0.9622, 0.25, 0.0889], ["S", "4f", 0.46, 0.0084, 0.222]], "relaxed_in": "r²SCAN+rVV10", "starting_structure": "a calculated one from the Alexandria database"}, "values": {"electron_frohlich_coupling": null, "electron_polaron_binding_meV": null, "electron_polaron_mass_m_e": null, "hole_frohlich_coupling": 3.62, "hole_polaron_binding_meV": 87, "hole_polaron_mass_m_e": 3.7, "mean_longitudinal_polar_phonon_meV": 22}, "ground_state": {"method": "r²SCAN+rVV10", "program": "dft", "energy_above_hull_meV_per_atom": 82, "magnetic_order": "none"}, "notes_on_the_results": {"notes": ["ε∞ is 5.48 and ε₀ is 16.3, and 1/ε∞ − 1/ε₀, as a mean over directions, is 0.117. The longitudinal polar modes that screen most lie between 8 and 50 meV. One mean stands for them only roughly.", "Electrons, at a point near k = (0.23, 0.3, 0.27): the conductivity mass is 1.1, and α uses ⟨√m⟩² = 1.3. Summed over the polar modes, α is 3.37, and with a mean phonon of 23 meV the length √(ħ/2mω) is 11.3 Å. The polaron is bound by 80.3 meV, and its mass is 2.9. With the band's anisotropy, the coupling adds to the polaron's mass, to first order, as α = 4.37 would in a round band. By direction and band, the masses run from about 0.58 to 8.5 or more, so one mass stands for them only roughly. None of these numbers for the electrons counts as a value, since in r²SCAN+rVV10 another valley at the zone-boundary point k = (0.5, 0, −0.5), or a flat stretch of the band, lies within 0.05 eV of their edge, and the model leaves that out.", "Holes, at Γ: the conductivity mass is 1.2, and α uses ⟨√m⟩² = 1.5. Summed over the polar modes, α is 3.62, and with a mean phonon of 23 meV the length √(ħ/2mω) is 10.4 Å. The polaron is bound by 87.0 meV, and its mass is 3.7. With the band's anisotropy, the coupling adds to the polaron's mass, to first order, as α = 4.87 would in a round band. By direction and band, the masses run from about 0.61 to 6.7 or more, so one mass stands for them only roughly. Another valley at a point near k = (0.34, 0.25, 0.16), 0.07 eV further from the gap, is left out.", "Each band within 0.12 eV of an edge is calculated out to 0.4 Å⁻¹ from it, and interpolated smoothly between the calculated directions. The conductivity mass is from the carriers' mean squared speed in those bands, by Boltzmann's weights. Their kT is set to two fifths of the phonons' energy, so that a parabolic band's current would be carried at that energy.", "For the coupling and the range of masses, a band is taken as a parabola in each direction, which understates α and the polaron's mass where it flattens further out. Where it doesn't reach the phonons' energy, the parabola is fitted where it comes nearest to that, and is rough. In the coupling, a split-off band counts by its Boltzmann factor at 300 K, or is left out if it's over 0.04 eV away and flat in some direction. A polaron's mass is the conductivity mass times the factor that Feynman's whole solution gives for the ellipsoid that best fits its band."]}, "run_times": {"this_property": ["r²SCAN+rVV10 finite-difference Γ-point phonons with their ground state (14 atoms, 40 k-points): 2.9 min on 16 vCPUs (Intel Xeon).", "r²SCAN DFPT permittivity and Born charges with their ground state (14 atoms, 40 k-points, further k-points of its own for the field's response): 89 s on 16 vCPUs (Intel Xeon).", "r²SCAN+rVV10 single point with band energies, 2 runs (14 atoms, 24 k-points): 22 s (bands at 105 k-points) and 29 s (bands at 393 k-points) on 16 vCPUs (Intel Xeon).", "r²SCAN+rVV10 single point with band energies, 7 runs (14 atoms, 24 k-points): from 12 s (bands at 5 k-points) to 21 s (bands at 15 k-points) on 4 vCPUs (Intel Xeon), summing to 1.9 min.", "Together these used 91 vCPU-minutes."]}}